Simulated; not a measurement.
{"formula": "Ni7Ge", "space_group": "Fm-3m", "property": "pair of antisites", "of": {"defect": "Ge and Ni on each other's sites", "charge": 0}, "method": {"name": "r²SCAN supercell, relaxed in a fixed cell", "program": "dft", "known_error": "It wasn't checked against measurement; in our tests larger cells changed it by up to 0.52 eV, and may change it by more where the two atoms aren't neighbours or leave their sites."}, "notes": ["Those differ slightly, which adds to the error of any difference between the runs, and can by itself fail a check.", "Two nearby atoms of unlike elements, from among Ge and Ni, were exchanged in a ferromagnetic supercell of 64 atoms that repeats every 9.9 Å, and all atoms were relaxed in the fixed cell.", "An element's sites are numbered in the order in which the structure lists them.", "The remaining notes are on the crystal's structure and ground state.", "r²SCAN can give a metal moments that are too large, or that the real one lacks, and can choose the wrong order."], "structure": {"cell": {"a": 7.02}, "sites": [["Ni", "4a", 0, 0, 0], ["Ni", "24d", 0, 0.25, 0.25], ["Ge", "4b", 0.5, 0.5, 0.5]], "relaxed_in": "r²SCAN", "starting_structure": "a calculated one from the Alexandria database"}, "values": {"energy_to_exchange_two_nearby_atoms_eV": 0.36}, "ground_state": {"method": "r²SCAN", "program": "dft", "energy_above_hull_meV_per_atom": 21, "magnetic_order": "ferromagnetic"}, "notes_on_the_results": {"notes": ["The cheapest pair is Ge–Ni1 (3.51 Å), whose exchange takes 0.36 eV.", "The mean distance to the atoms that were nearest to each site goes from 2.48 to 2.46 Å with Ni on Ge's site (12 Ni) and from 2.48 to 2.49 Å with Ge on Ni1's site (12 Ni).", "The exchanged atoms' moments: Ni +0.9 μB, against +0.9 on its own site. Each is counted in a sphere whose size follows the atom's shortest bond, so part of a change can come from that. It changes the crystal's net moment by −0.26 μB.", "A learned potential (PET-OMat) gave DFT its first guesses, and found no other low minimum by pushing the atoms around this pair, leaving aside any in which it goes back. Also relaxed: Ge–Ni2 (2.48 Å), 0.29 eV higher. That comparison is only on the relaxation's coarser k-points."]}, "run_times": {"this_property": ["The learned potential PET-OMat, relaxations of a supercell with an antisite pair (64 atoms, 2 defect positions): 31 s on 16 vCPUs (AMD EPYC).", "r²SCAN relaxation in a fixed cell (64 atoms, 3×3×3 k-mesh, spin-polarised, 4 steps): 6 s on one H100 GPU.", "r²SCAN relaxation in a fixed cell, 2 runs (64 atoms, 3×3×3 k-mesh, spin-polarised, 4 steps): 3.0 to 4.5 min each on 16 vCPUs.", "r²SCAN single point, with its SCF unconverged (64 atoms, 3×3×3 k-mesh, spin-polarised): 94 min on 4 vCPUs (Intel Xeon 6975P-C).", "r²SCAN single point (64 atoms, 3×3×3 k-mesh, spin-polarised): 20 min on 32 vCPUs (AMD EPYC).", "r²SCAN single point (64 atoms, 3×3×3 k-mesh, spin-polarised): 37 s on one H100 GPU.", "r²SCAN single point, 2 runs (8 atoms, spin-polarised): 8 s (6×6×6 k-mesh) and 16 s (12×12×12 k-mesh) on 4 vCPUs (Intel Xeon 6975P-C).", "r²SCAN single point (64 atoms, 6×6×6 k-mesh, spin-polarised): 7.3 min on 16 vCPUs (AMD EPYC).", "Together these used 21 vCPU-hours and 42 s of an H100.", "Its runs, timed or not, include those on the perfect crystal."]}}